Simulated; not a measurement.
{"formula": "FeScIn2O6", "space_group": "R3", "property": "lattice thermal conductivity", "of": {"temperature_K": 300}, "method": {"name": "the phonons' Boltzmann equation with three-phonon, four-phonon and isotope scattering but none by spins, and wave-like tunnelling between branches, on forces from r²SCAN+U", "program": "The DFT code, phono3py 4.13 and FourPhonon 1.3, with our own scripts for the force constants", "known_error": "In our test of r²SCAN near 300 K on 44 crystals that are bonded in three dimensions, it lay typically 13% above single crystals' measured values and 50% above polycrystals', and one in ten was off by a factor of 2. None of those was a metal or a magnet, or held hydrogen."}, "notes": ["The conductivity is a mean over directions, for the perfect lattice as it is at 0 K, whether or not that survives to this temperature.", "The force constants were fitted to the forces in 70 randomly displaced supercells, with Born charges found by perturbation theory with PBEsol+U, on the crystal as relaxed in that, with a U of 3.5 eV on Fe.", "The strongest bonds set the cubic forces' share, which says little of a loosely held atom.", "The carriers' medians are weighted by the heat that each mode carries, and that of the free path needn't be the product of the other two. These medians follow whichever modes still carry the heat, so more scattering can raise them.", "Branches are counted from the lowest at each wavevector.", "The phonons' mesh has 1,089 wavevectors, and a listed mode's share of the heat is that of all its equivalent wavevectors together. The modes nearest Γ also stand for the longer waves that the mesh misses, so their shares, and those of the lowest frequencies, depend on the mesh.", "Tunnelling between branches is in the conductivity, and is left out of the shares of the heat and of the medians.", "The crystal is taken as perfectly ordered, and any mixing of its elements on one kind of site, as in a solid solution, would usually lower the conductivity, and greatly if their masses differ widely.", "An element's sites are numbered in the order in which the structure lists them.", "The heat capacity and the diffusivity too are the vibrations' alone.", "Wavevectors q are in the reciprocal axes of the conventional cell.", "The remaining notes are on the crystal's structure and ground state.", "In our tests on oxides, the gap in r²SCAN with a U missed measured ones by 0.5 eV on average, and was about as often too wide as too narrow.", "r²SCAN+U can choose the wrong magnetic order, or give one to a crystal that really has none."], "structure": {"cell": {"a": 5.354, "c": 14.276}, "sites": [["Fe", "3a", 0, 0, 0], ["Sc", "3a", 0, 0, 0.4984], ["In", "3a", 0, 0, 0.2136], ["In", "3a", 0, 0, 0.7123], ["O", "9b", 0.0159, 0.3768, 0.2695], ["O", "9b", 0.0183, 0.7146, 0.1005]], "relaxed_in": "r²SCAN+U (U = 2.5 eV on Fe)", "starting_structure": "a calculated one from the Alexandria database"}, "values": {"conductivity_W_per_m_K": 11, "conductivity_by_axis_W_per_m_K": {"a": 12, "b": 12, "c": 11}, "isotopically_pure_conductivity_W_per_m_K": 11, "conductivity_in_100_nm_grains_W_per_m_K": 6.0, "conductivity_by_axis_within_one_100_nm_grain_W_per_m_K": {"a": 6.1, "b": 6.1, "c": 5.8}, "frequency_below_which_heat_is_carried_in_100_nm_grains_cm-1": {"50%": 91, "90%": 226}, "percent_of_heat_by_the_lowest_three_branches_in_100_nm_grains": 75, "lattice_thermal_diffusivity_mm2_per_s": 4.1, "isochoric_heat_capacity_MJ_per_m3_K": 2.76, "heat_carriers": {"median_free_path_nm": 90, "median_speed_km_per_s": 3.4, "median_lifetime_ps": 22, "percent_of_heat_capacity_that_carries_half_the_heat": 0.52}, "frequency_below_which_heat_is_carried_cm-1": {"50%": 67, "90%": 146}, "percent_of_heat_by_frequency_cm-1": {"0 to 25": 7, "25 to 50": 32, "50 to 75": 19, "75 to 100": 20, "100 to 125": 10, "125 to 150": 3, "150 to 175": 1, "175 to 200": 0, "200 to 225": 3, "225 to 250": 2, "over 250": 4}, "percent_of_heat_by_branch": {"1": 20, "2": 36, "3": 31, "4": 2, "5": 1, "6": 2, "7 to 30": 8}, "modes_that_carry_the_most_heat": [{"branch": 3, "at": "q = (1/11, 0, 0)", "equivalent_wavevectors": 6, "frequency_cm-1": 47, "speed_km_per_s": 7.1, "lifetime_ps": 68, "percent_of_heat": 9.5}, {"branch": 2, "at": "q = (1/11, 0, 1/3)", "equivalent_wavevectors": 6, "frequency_cm-1": 37, "speed_km_per_s": 3.5, "lifetime_ps": 120, "percent_of_heat": 4.2}, {"branch": 2, "at": "q = (1/11, 0, 0)", "equivalent_wavevectors": 6, "frequency_cm-1": 24, "speed_km_per_s": 3.7, "lifetime_ps": 110, "percent_of_heat": 4.2}, {"branch": 3, "at": "q = (0, 0, 1/3)", "equivalent_wavevectors": 2, "frequency_cm-1": 50, "speed_km_per_s": 6.2, "lifetime_ps": 83, "percent_of_heat": 4.1}, {"branch": 3, "at": "q = (1/11, 0, 1/3)", "equivalent_wavevectors": 6, "frequency_cm-1": 68, "speed_km_per_s": 6.4, "lifetime_ps": 24, "percent_of_heat": 2.8}, {"branch": 1, "at": "q = (0, 1/11, 1/3)", "equivalent_wavevectors": 6, "frequency_cm-1": 36, "speed_km_per_s": 3.4, "lifetime_ps": 77, "percent_of_heat": 2.6}, {"branch": 1, "at": "q = (1/11, 0, 0)", "equivalent_wavevectors": 6, "frequency_cm-1": 22, "speed_km_per_s": 3.5, "lifetime_ps": 70, "percent_of_heat": 2.4}, {"branch": 2, "at": "q = (0, 1/11, 1/3)", "equivalent_wavevectors": 6, "frequency_cm-1": 38, "speed_km_per_s": 3.7, "lifetime_ps": 58, "percent_of_heat": 2.2}], "heat_capacity_weighted_anharmonic_linewidth_percent_of_frequency": 1.9, "cubic_forces_at_classical_thermal_displacements_percent_of_harmonic": 16, "four_phonon_percent_of_heat_carrying_phonons_scattering": 4, "tunnelling_percent_of_conductivity": 3}, "ground_state": {"method": "r²SCAN+U", "program": "dft", "energy_above_hull_meV_per_atom": 55, "magnetic_order": "antiferromagnetic"}, "notes_on_the_results": {"notes": ["The forces are those of the antiferromagnetic state that was calculated, at 0 K. Its spins then have less symmetry than the crystal, so the fit averages the force constants over their domains, and misses the harmonic forces by 0.5%. Heat that the spins carry is left out, and so is their scattering of phonons. That scattering would lower the lattice's part, above all where the spins are disordered. In our test at 300 K, MnF₂, MnO and MnTe, and NiO and Fe₂O₃ with a U, came out at 0.7 to 1.4 times their measured conductivities, but Cr₂O₃ at 3.4 times.", "The conductivity would be 4% higher without four-phonon scattering, and unchanged in the relaxation-time approximation.", "Our own correction for the longest sound waves, which phono3py's mesh samples poorly, gives 15% of the conductivity.", "The grains' walls are taken to scatter every phonon. The conductivity in grains includes 0.37 W/(m K) of tunnelling, which was calculated again with the walls' scattering added to the modes' widths. The values by axis within one grain include tunnelling.", "Tunnelling isn't calculated again for the mean values without four-phonon scattering and with one isotope of each element, but is held at 0.36 W/(m K).", "By the fitted force constants, the lowest optical mode at Γ is 143 cm⁻¹, moving the atoms mostly along c, with 81% of its kinetic energy on In (44% on In2 and 37% on In1) and 11% on Fe; and the lowest mode of the waves that double the cell, at q = (0, 1/2, 1), is 100 cm⁻¹, with 70% of its kinetic energy on In (36% on In2 and 34% on In1) and 13% on O. A mode can be low because its atoms are heavy, so these shares needn't show which atom is held most loosely.", "A separate calculation of its harmonic spectrum, by frozen waves, found no imaginary mode at its own wavevectors."]}, "run_times": {"this_property": ["Drawing of randomly displaced supercells: 2 s on 4 vCPUs (AMD EPYC).", "r²SCAN+U single point, 74 runs (spin-polarised): from 15 s (60 atoms, 6 k-points) to 63 s (100 atoms, 6 k-points) on 16 vCPUs (AMD EPYC), summing to 35 min.", "PBEsol+U single point (20 atoms, 48 k-points, spin-polarised): 24 s on 4 vCPUs (AMD EPYC).", "PBEsol+U single point (20 atoms, 168 k-points, spin-polarised): 27 s on 16 vCPUs (AMD EPYC).", "PBEsol+U relaxation (20 atoms, 48 k-points, spin-polarised, 5 steps): 17 s on 16 vCPUs (AMD EPYC).", "PBEsol+U single point with band energies, 3 runs (20 atoms, 168 k-points, spin-polarised): from 25 s (bands at 15 k-points) to 42 s (bands at 133 k-points) on 16 vCPUs (AMD EPYC), summing to 96 s.", "PBEsol+U DFPT permittivity and Born charges with their ground state (20 atoms, 75 k-points, further k-points of its own for the field's response, spin-polarised): 83 s on 16 vCPUs (AMD EPYC).", "phono3py and FourPhonon, phonon Boltzmann transport with three-phonon scattering and randomly sampled four-phonon processes, after a fit of force constants to given forces (10 atoms, 1,089 three-phonon q-points): 6.3 min on 16 vCPUs (AMD EPYC).", "Together these used 12 vCPU-hours."]}}